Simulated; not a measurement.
{"formula": "LiSrSb", "space_group": "Pnma", "property": "quasiparticle band gap", "method": {"name": "G₀W₀ from r²SCAN, without phonons or spin–orbit coupling, but for the values that name the coupling", "program": "dft", "known_error": "In our tests on 16 semiconductors with heavy atoms, none an oxide, G₀W₀ from r²SCAN missed the measured band gap by 0.2 eV on average without spin–orbit coupling, and by 0.13 with it."}, "notes": ["For the gap with spin–orbit coupling, each band edge is moved as the coupling moves it in r²SCAN.", "The DFT code gives the quasiparticle levels, and our own scripts extrapolate them in plane waves and k-points and interpolate them onto a denser mesh of k-points."], "structure": {"cell": {"a": 8.026, "b": 4.814, "c": 8.43}, "sites": [["Li", "4c", 0.1588, 0.25, 0.0757], ["Sr", "4c", 0.0033, 0.25, 0.7079], ["Sb", "4c", 0.2767, 0.25, 0.4067]], "relaxed_in": "r²SCAN+rVV10", "starting_structure": "a measured one from the Crystallography Open Database"}, "values": {"band_gap_eV": 1.62, "gap_type": "direct", "valence_top_at": "Γ", "conduction_bottom_at": "Γ", "least_direct_gap_eV": 1.62, "numerical_error_eV": 0.06, "quasiparticle_weight_at_valence_top": 0.77, "quasiparticle_weight_at_conduction_bottom": 0.78, "gap_between_the_same_states_in_r²SCAN_eV": 1.02, "gap_between_the_same_states_with_bare_exchange_eV": 5.6, "band_gap_with_spin_orbit_eV": 1.47, "least_direct_gap_with_spin_orbit_eV": 1.47}, "ground_state": {"method": "r²SCAN+rVV10", "program": "dft", "energy_above_hull_meV_per_atom": 0, "band_gap_eV": 1.0, "band_gap_with_spin_orbit_eV": 0.84, "magnetic_order": "none"}, "notes_on_the_results": {"notes": ["G₀W₀ starts from r²SCAN without rVV10, whose gap on this structure is 1.02 eV.", "On 54 k-points, with the screening and the empty bands cut off at 100 eV, G₀W₀'s gap is an unconverged 1.49 eV. Extrapolating the mesh, from 18 and 54 points, changes that by +0.01 eV. Extrapolating the basis, by runs with harder PAW files and cutoffs of up to 260 eV on a coarser mesh, and by a remainder that is fitted to higher cutoffs in small cells, changes it by +0.12 eV. The numerical error is about ±0.06 eV, mostly from the basis."]}, "run_times": {"this_property": ["G₀W₀@r²SCAN quasiparticle energies with their ground state, 4 runs (12 atoms): from 9 s (2 k-points, 796 bands, 100 eV screening cutoff) to 33 s (18 k-points, 796 bands, 100 eV screening cutoff) on 4 vCPUs (AMD EPYC), summing to 84 s.", "G₀W₀@r²SCAN quasiparticle energies with their ground state, 2 runs (12 atoms): 52 s (2 k-points, 3,168 bands, 260 eV screening cutoff) and 57 s (54 k-points, 796 bands, 100 eV screening cutoff) on 16 vCPUs (AMD EPYC).", "r²SCAN+rVV10 single point with band energies (12 atoms, 45 k-points, bands at 17 k-points): 8 s on 4 vCPUs (AMD EPYC).", "r²SCAN single point, 2 runs (12 atoms): 10 s (45 k-points) and 19 s (128 k-points) on 4 vCPUs (AMD EPYC).", "r²SCAN single point with band energies (12 atoms, 45 k-points, bands at 55 k-points): 7 s on 16 vCPUs (AMD EPYC).", "r²SCAN single point with band energies (12 atoms, 45 k-points, bands at 4 k-points): 9 s on 4 vCPUs (AMD EPYC).", "r²SCAN+SOC single point with band energies (12 atoms, 45 k-points, with a search for the band edges over many further k-points): 10 s on 16 vCPUs (AMD EPYC).", "Together these used 42 vCPU-minutes."]}}